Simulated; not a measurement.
{"formula": "ZnBeO2", "space_group": "I-42d", "property": "Pockels effect", "method": {"name": "r²SCAN perturbation theory for χ⁽²⁾, the Raman tensors, the Born charges and the vibrations at Γ, in a clamped cell at 0 K and at low optical frequency", "program": "The DFT code, with our own scripts for combining those by Veithen, Gonze and Ghosez's formula", "known_error": "In our tests on ten bulk crystals with gaps over 1.5 eV in r²SCAN, a main entry was typically 16% from the measured one and 0.6 to 1.3 times it, but three or four times off against films of AlN and GaN, and other entries were rougher."}, "notes": ["r is in Voigt's notation, with x, y and z along a, b and c. Symmetry gives the entries that aren't listed, and all change sign in the inverted crystal.", "Each largest value is over all polarisations of the light and directions of the field. The field's sense, which isn't given, is the one that makes r positive, and its parts' signs follow that.", "A field E changes the refractive index n by −n³rE/2.", "r²SCAN can make the gap of an oxide of Zn far too narrow and the electrons' response too large, as in our tests it made ZnO's d₃₃ three times what Zu et al. (arXiv:2304.14532) measured.", "The remaining notes are on the crystal's structure and ground state.", "The gap in r²SCAN is typically 20 to 30% too narrow, by our tests."], "values": {"largest_r_pm_per_V": 1.35, "largest_n3r_pm_per_V": 9.12, "largest_n3r_over_the_permittivity_along_the_field_pm_per_V": 1.08, "of_the_largest_r": {"light_polarised": "at θ = 57° from z and φ = 45° from x", "field": "at θ = 50° from z and φ = 45° from x", "electrons_part_pm_per_V": 0.4, "ions_part_pm_per_V": 0.95, "clamped_permittivity_along_the_field": 8.51, "vibrations_that_give_most": [{"frequency_cm-1": 337, "part_pm_per_V": 0.28, "kinetic_energy": "50% on O, 37% on Zn and 13% on Be"}, {"frequency_cm-1": 567, "part_pm_per_V": 0.2, "kinetic_energy": "86% on O and 13% on Be"}, {"frequency_cm-1": 710, "part_pm_per_V": 0.16, "kinetic_energy": "85% on Be and 14% on O"}]}, "of_the_largest_n3r_over_the_permittivity": {"light_polarised": "at θ = 54° from z and φ = 45° from x", "field": "at θ = 60° from z and φ = 45° from x", "refractive_index": 1.89, "r_pm_per_V": 1.34, "electrons_part_pm_per_V": 0.4, "ions_part_pm_per_V": 0.94, "clamped_permittivity_along_the_field": 8.34, "vibrations_that_give_most": [{"frequency_cm-1": 337, "part_pm_per_V": 0.32, "kinetic_energy": "50% on O, 37% on Zn and 13% on Be"}, {"frequency_cm-1": 710, "part_pm_per_V": 0.19, "kinetic_energy": "85% on Be and 14% on O"}]}, "r_pm_per_V": {"r63": 1.23, "r41": 1.14}, "electrons_parts_pm_per_V": {"r63": 0.34, "r41": 0.35}, "ions_parts_pm_per_V": {"r63": 0.88, "r41": 0.79}, "refractive_indices_for_light_polarised": {"across c": 1.896, "along c": 1.877}}, "structure": {"cell": {"a": 4.256, "c": 7.915}, "sites": [["Zn", "4a", 0, 0, 0], ["Be", "4b", 0, 0, 0.5], ["O", "8d", 0.312, 0.25, 0.125]], "relaxed_in": "r²SCAN", "starting_structure": "a calculated one from the Materials Project"}, "ground_state": {"method": "r²SCAN", "program": "dft", "energy_above_hull_meV_per_atom": 43, "magnetic_order": "none"}, "notes_on_the_results": {"notes": ["The electrons' response keeps r²SCAN's own gap, which is about 3.4 eV on its k-mesh, though a mesh can miss the band edges. The cell is clamped, as above its acoustic resonances, so the part that a piezoelectric strain adds is left out.", "The product n³r is largest for about the same light and field as r."]}, "run_times": {"this_property": ["r²SCAN DFPT Raman tensors and χ⁽²⁾ with their ground state (8 atoms, 4×4×4 k-mesh, 6×6×6 k-mesh for the density and further k-points of its own for the field's response): 17 s on 16 vCPUs (AMD EPYC).", "r²SCAN DFPT Γ-point phonons, permittivity and Born charges with their ground state (8 atoms, 128 k-points, further k-points of its own for the field's response): 15 s on 4 vCPUs (AMD EPYC 9R45).", "Together these used 5.5 vCPU-minutes."]}}